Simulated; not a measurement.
{"material": "Ag(001) on MoSi₂(110) (molybdenum disilicide structure)", "family": "metal films on silicides and a germanide", "design": {"metal": "Ag(001)", "substrate": "MoSi2(110)"}, "interface": "Ag(001) on MoSi₂(110) (molybdenum disilicide structure)", "metal_structure": "fcc", "model": "A clean film on a clean face, at 0 K. It is strained to a common cell with at least six of its atoms to a layer, and never to a smaller one or a multiple of that, even where the two lattices match, so it usually meets the face at many different sites. The work of adhesion is the work to part them, or twice the metal's surface energy if that is less. The contact angle follows from it by the Young–Dupré equation.", "method": "r²SCAN+rVV10 with PAW at 450 eV, in the DFT code. The learned potential PET-MAD searched for the face's reconstruction and the film's placing, and DFT relaxed the lowest that it found, with the ceramic's lower half held and the film's outer layers rigid. There is no dipole correction. Each material's crystal and surface energy, and an insulator's band edges, were calculated once beforehand, and aren't among this design's timed runs.", "check_against_measurements": {"summary": "No measurement of wetting was found for these crystals, so the values are unchecked. On insulating oxides and halides, the same method's changes were 0.73 J/m² off, against 0.84 for predicting none.", "properties": {}}, "known_limit": "The work to part is the strained film's, while the metal's surface energy is the unstrained one. The contact angle, the cap on the work of adhesion and any interface energy therefore mix the two, and may be biased where the strain changes the film's area by over 5%, as it does in this cell. The size of that bias wasn't calculated.", "work_of_adhesion_J_per_m2": 2.05, "work_to_part_J_per_m2": 2.05, "work_to_part_before_sides_relax_J_per_m2": 2.12, "work_to_part_by_PET_MAD_J_per_m2": 1.85, "given_back_as_sides_relax_J_per_m2": {"film": 0.04, "ceramic": 0.03}, "contact_angle_degrees": 54, "metal_surface_energy_J_per_m2": 1.29, "ceramic_surface_energy_mean_of_both_faces_J_per_m2": 2.56, "first_layer_above_highest_ceramic_atom_angstrom": 2.34, "first_layer_to_nearest_ceramic_atom": {"Ag–Mo": {"least_angstrom": 2.73, "mean_angstrom": 2.99, "film_atoms": 12, "film_atoms_near_the_least": 9, "near_means_within_angstrom": 0.35}, "Ag–Si": {"least_angstrom": 2.5, "mean_angstrom": 2.76, "film_atoms": 12, "film_atoms_near_the_least": 9, "near_means_within_angstrom": 0.35}}, "in_the_top_angstrom_of_a_cell_of_the_bare_face": "2 Si and 1 Mo", "area_angstrom2": 105.9, "film_principal_strains": [0.0657, -0.0024], "angle_as_laid_between_film_shortest_in_plane_bond_and_face_shortest_repeat_degrees": 0.0, "k_mesh": [3, 2, 1], "crystals": ["MoSi₂ is indexed in I4/mmm, with a = 3.197 Å, c = 7.811 Å, as DFT relaxed it. It started from the Crystallography Open Database's entry 1010282, which PET-MAD relaxed first."], "structure_relaxed_by_PET_MAD": {"cell_angstrom": [[9.025, 0.0, 0.0], [-2.281, 11.738, 0.0], [0.0, 0.0, 26.245]], "elements": ["Mo", "Mo", "Mo", "Mo", "Mo", "Mo", "Si", "Si", "Si", "Si", "Si", "Si", "Si", "Si", "Si", "Si", "Si", "Si", "Mo", "Mo", "Mo", "Mo", "Mo", "Mo", "Si", "Si", "Si", "Si", "Si", "Si", "Si", "Si", "Si", "Si", "Si", "Si", "Mo", "Mo", "Mo", "Mo", "Mo", "Mo", "Si", "Si", "Si", "Si", "Si", "Si", "Si", "Si", "Si", "Si", "Si", "Si", "Mo", "Mo", "Mo", "Mo", "Mo", "Mo", "Si", "Si", "Si", "Si", "Si", "Si", "Si", "Si", "Si", "Si", "Si", "Si", "Ag", "Ag", "Ag", "Ag", "Ag", "Ag", "Ag", "Ag", "Ag", "Ag", "Ag", "Ag", "Ag", "Ag", "Ag", "Ag", "Ag", "Ag", "Ag", "Ag", "Ag", "Ag", "Ag", "Ag", "Ag", "Ag", "Ag", "Ag", "Ag", "Ag", "Ag", "Ag", "Ag", "Ag", "Ag", "Ag", "Ag", "Ag", "Ag", "Ag", "Ag", "Ag", "Ag", "Ag", "Ag", "Ag", "Ag", "Ag"], "positions_angstrom": [[3.366, 9.782, 5.577], [3.382, 1.956, 5.577], [5.63, 5.869, 5.577], [-1.147, 9.782, 5.577], [7.895, 1.956, 5.577], [1.118, 5.869, 5.577], [5.633, 11.095, 5.5], [5.65, 3.269, 5.5], [-1.127, 7.182, 5.5], [1.121, 11.095, 5.5], [1.137, 3.269, 5.5], [3.385, 7.182, 5.5], [1.095, 8.47, 5.5], [1.112, 0.644, 5.5], [3.36, 4.557, 5.5], [5.608, 8.47, 5.5], [5.624, 0.644, 5.5], [7.873, 4.557, 5.5], [-0.016, 7.826, 7.746], [0.0, 0.0, 7.746], [2.248, 3.913, 7.746], [4.496, 7.826, 7.746], [4.513, 0.0, 7.746], [6.761, 3.913, 7.746], [2.25, 9.137, 7.746], [2.266, 1.312, 7.746], [4.515, 5.224, 7.746], [6.763, 9.137, 7.746], [6.779, 1.312, 7.746], [0.002, 5.224, 7.746], [4.478, 10.427, 7.746], [4.494, 2.601, 7.746], [6.742, 6.514, 7.746], [-0.035, 10.427, 7.746], [-0.018, 2.601, 7.746], [2.23, 6.514, 7.746], [3.362, 9.784, 9.995], [3.378, 1.955, 9.995], [5.628, 5.872, 9.988], [-1.15, 9.779, 10.022], [7.891, 1.962, 10.02], [1.113, 5.867, 9.994], [5.633, 11.098, 10.033], [5.656, 3.276, 10.003], [-1.13, 7.182, 10.023], [1.111, 11.092, 10.024], [1.13, 3.265, 10.026], [3.38, 7.186, 9.989], [1.085, 8.466, 10.015], [1.11, 0.647, 10.036], [3.357, 4.552, 9.993], [5.613, 8.478, 10.018], [5.631, 0.647, 10.023], [7.876, 4.562, 10.023], [-0.006, 7.801, 12.227], [-2.285, 11.74, 12.235], [2.263, 3.926, 12.194], [4.479, 7.808, 12.177], [2.23, 11.74, 12.21], [6.742, 3.943, 12.212], [2.232, 9.147, 12.192], [2.264, 1.322, 12.309], [4.484, 5.216, 12.187], [6.752, 9.118, 12.292], [6.771, 1.329, 12.303], [0.024, 5.197, 12.269], [4.485, 10.406, 12.297], [4.522, 2.592, 12.176], [6.717, 6.55, 12.252], [-0.032, 10.423, 12.314], [-0.019, 2.629, 12.306], [2.261, 6.528, 12.204], [4.952, 8.854, 14.748], [4.833, 5.958, 14.607], [4.566, 2.982, 14.661], [2.104, 11.733, 14.915], [1.949, 8.763, 14.678], [1.69, 5.776, 14.594], [1.587, 2.848, 14.732], [-0.834, 11.729, 14.723], [-1.084, 8.876, 14.675], [7.782, 5.853, 14.564], [7.633, 2.841, 14.68], [5.056, 11.725, 14.671], [6.537, 10.276, 16.705], [6.39, 7.326, 16.686], [6.191, 4.411, 16.627], [6.012, 1.501, 16.723], [3.547, 10.24, 16.757], [3.351, 7.299, 16.672], [3.167, 4.423, 16.659], [2.975, 1.487, 16.769], [0.51, 10.219, 16.742], [0.335, 7.302, 16.627], [0.142, 4.39, 16.682], [-0.023, 1.443, 16.709], [4.946, 8.794, 18.707], [4.764, 5.859, 18.707], [4.582, 2.924, 18.707], [2.119, 11.728, 18.707], [1.937, 8.794, 18.707], [1.755, 5.859, 18.707], [1.574, 2.924, 18.707], [-0.889, 11.728, 18.707], [-1.071, 8.794, 18.707], [7.772, 5.859, 18.707], [7.59, 2.924, 18.707], [5.128, 11.728, 18.707], [6.541, 10.261, 20.745], [6.359, 7.326, 20.745], [6.177, 4.392, 20.745], [5.995, 1.457, 20.745], [3.532, 10.261, 20.745], [3.351, 7.326, 20.745], [3.169, 4.392, 20.745], [2.987, 1.457, 20.745], [0.524, 10.261, 20.745], [0.342, 7.326, 20.745], [0.16, 4.392, 20.745], [-0.022, 1.457, 20.745]]}, "structure_relaxed_by_DFT": {"cell_angstrom": [[9.025, 0.0, 0.0], [-2.281, 11.738, 0.0], [0.0, 0.0, 26.245]], "elements": ["Mo", "Mo", "Mo", "Mo", "Mo", "Mo", "Si", "Si", "Si", "Si", "Si", "Si", "Si", "Si", "Si", "Si", "Si", "Si", "Mo", "Mo", "Mo", "Mo", "Mo", "Mo", "Si", "Si", "Si", "Si", "Si", "Si", "Si", "Si", "Si", "Si", "Si", "Si", "Mo", "Mo", "Mo", "Mo", "Mo", "Mo", "Si", "Si", "Si", "Si", "Si", "Si", "Si", "Si", "Si", "Si", "Si", "Si", "Mo", "Mo", "Mo", "Mo", "Mo", "Mo", "Si", "Si", "Si", "Si", "Si", "Si", "Si", "Si", "Si", "Si", "Si", "Si", "Ag", "Ag", "Ag", "Ag", "Ag", "Ag", "Ag", "Ag", "Ag", "Ag", "Ag", "Ag", "Ag", "Ag", "Ag", "Ag", "Ag", "Ag", "Ag", "Ag", "Ag", "Ag", "Ag", "Ag", "Ag", "Ag", "Ag", "Ag", "Ag", "Ag", "Ag", "Ag", "Ag", "Ag", "Ag", "Ag", "Ag", "Ag", "Ag", "Ag", "Ag", "Ag", "Ag", "Ag", "Ag", "Ag", "Ag", "Ag"], "positions_angstrom": [[3.366, 9.782, 5.577], [3.382, 1.956, 5.577], [5.63, 5.869, 5.577], [-1.147, 9.782, 5.577], [7.895, 1.956, 5.577], [1.118, 5.869, 5.577], [5.633, 11.095, 5.5], [5.65, 3.269, 5.5], [-1.127, 7.182, 5.5], [1.121, 11.095, 5.5], [1.137, 3.269, 5.5], [3.385, 7.182, 5.5], [1.095, 8.47, 5.5], [1.112, 0.644, 5.5], [3.36, 4.557, 5.5], [5.608, 8.47, 5.5], [5.624, 0.644, 5.5], [7.873, 4.557, 5.5], [-0.016, 7.826, 7.746], [0.0, 0.0, 7.746], [2.248, 3.913, 7.746], [4.496, 7.826, 7.746], [4.513, 0.0, 7.746], [6.761, 3.913, 7.746], [2.25, 9.137, 7.746], [2.266, 1.312, 7.746], [4.515, 5.224, 7.746], [6.763, 9.137, 7.746], [6.779, 1.312, 7.746], [0.002, 5.224, 7.746], [4.478, 10.427, 7.746], [4.494, 2.601, 7.746], [6.742, 6.514, 7.746], [-0.035, 10.427, 7.746], [-0.018, 2.601, 7.746], [2.23, 6.514, 7.746], [3.362, 9.78, 9.983], [3.382, 1.956, 9.983], [5.63, 5.873, 9.97], [-1.151, 9.774, 10.01], [7.896, 1.964, 10.011], [1.113, 5.864, 9.977], [5.632, 11.096, 10.042], [5.653, 3.273, 10.015], [-1.122, 7.175, 10.026], [1.11, 11.094, 10.018], [1.136, 3.258, 10.03], [3.382, 7.184, 9.983], [1.089, 8.464, 10.027], [1.111, 0.644, 10.045], [3.358, 4.55, 9.987], [5.609, 8.478, 10.018], [5.636, 0.64, 10.017], [7.868, 4.564, 10.023], [0.0, 7.787, 12.236], [-2.283, 11.738, 12.232], [2.27, 3.927, 12.187], [4.478, 7.804, 12.165], [2.235, 11.737, 12.174], [6.738, 3.953, 12.217], [2.239, 9.155, 12.214], [2.275, 1.315, 12.32], [4.487, 5.21, 12.168], [6.753, 9.111, 12.306], [6.776, 1.333, 12.295], [0.039, 5.179, 12.248], [4.48, 10.4, 12.311], [4.517, 2.573, 12.197], [6.699, 6.561, 12.234], [-0.036, 10.418, 12.305], [-0.02, 2.631, 12.328], [2.258, 6.529, 12.18], [4.928, 8.855, 14.729], [4.854, 5.943, 14.569], [4.56, 2.965, 14.668], [2.107, 11.736, 14.906], [1.942, 8.769, 14.679], [1.688, 5.789, 14.552], [1.591, 2.854, 14.71], [-0.812, 11.724, 14.703], [-1.058, 8.876, 14.654], [7.788, 5.85, 14.521], [7.602, 2.838, 14.659], [5.028, 11.729, 14.637], [6.532, 10.287, 16.628], [6.394, 7.332, 16.614], [6.196, 4.419, 16.568], [6.009, 1.502, 16.667], [3.544, 10.241, 16.705], [3.361, 7.289, 16.595], [3.158, 4.435, 16.587], [2.97, 1.492, 16.714], [0.511, 10.215, 16.687], [0.331, 7.292, 16.567], [0.139, 4.388, 16.613], [-0.025, 1.433, 16.636], [4.946, 8.796, 18.593], [4.764, 5.861, 18.593], [4.582, 2.927, 18.593], [2.119, 11.73, 18.593], [1.938, 8.796, 18.593], [1.756, 5.861, 18.593], [1.574, 2.927, 18.593], [-0.889, 11.73, 18.593], [-1.071, 8.796, 18.593], [7.772, 5.861, 18.593], [7.591, 2.927, 18.593], [5.128, 11.73, 18.593], [6.541, 10.263, 20.631], [6.359, 7.328, 20.631], [6.177, 4.394, 20.631], [5.996, 1.459, 20.631], [3.533, 10.263, 20.631], [3.351, 7.328, 20.631], [3.169, 4.394, 20.631], [2.987, 1.459, 20.631], [0.524, 10.263, 20.631], [0.342, 7.328, 20.631], [0.16, 4.394, 20.631], [-0.021, 1.459, 20.631]]}, "run_times": ["search of a film's placings with PET-MAD (120 atoms): 57 s on 16 vCPUs (AMD EPYC).", "r²SCAN+rVV10 relaxation of a slab, 5 runs (48 to 120 atoms): 66 to 192 s each on 16 vCPUs (AMD EPYC, Intel Xeon)."]}